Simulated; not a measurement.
{"formula": "KAgCO3", "space_group": "Pcca", "property": "dielectric response", "method": {"name": "r²SCAN perturbation theory, at 0 K", "program": "dft", "known_error": "In our tests against measurements, in r²SCAN, electronic permittivities under 5, in transition metals' compounds, were typically 10% off (4 crystals), and static ones under 20 were 4% off (85, mostly measured at room temperature)."}, "notes": ["The indices and the reflectance, at normal incidence, hold well below the gap and above the vibrations, and the polarisability is by Clausius and Mossotti's relation. A single permittivity is a mean over directions, and the single index and the reflectance follow from the mean electronic permittivity. The principal indices are listed lowest first, and the birefringence is their spread.", "Tensors have x along a and y in the plane of a and b, and a Born tensor is that of the atom at its site's listed position, with a row for each direction of the field. An element's sites are numbered in the structure's order.", "The listed frequencies are harmonic, at Γ and transverse, with each degenerate set given once. Stability away from Γ wasn't calculated.", "The remaining notes are on the crystal's structure and ground state.", "r²SCAN puts Cu's and Ag's filled d levels too high, so such a compound's gap is typically 0.8 to 1.5 eV too narrow, and can close."], "structure": {"cell": {"a": 5.687, "b": 10.29, "c": 5.882}, "sites": [["K", "4c", 0, 0.3615, 0.25], ["Ag", "4d", 0.25, 0, 0.1351], ["C", "4c", 0, 0.7453, 0.25], ["O", "4c", 0, 0.6216, 0.25], ["O", "8f", 0.1429, 0.1944, 0.6149]], "relaxed_in": "r²SCAN", "starting_structure": "a calculated one from the Materials Cloud three-dimensional crystals database, as copied in the data set Massive Atomic Diversity"}, "values": {"static_permittivity": 6.14, "electronic_permittivity": 3.27, "ionic_permittivity": 2.87, "refractive_index": 1.81, "principal_refractive_indices": [1.783, 1.809, 1.83], "birefringence": 0.048, "reflectance_below_the_gap": 0.083, "electronic_polarisability_Å3_per_formula_unit": 8.84, "static_permittivity_tensor": [[6.03, 0, 0], [0, 5.54, 0], [0, 0, 6.85]], "electronic_permittivity_tensor": [[3.27, 0, 0], [0, 3.18, 0], [0, 0, 3.35]], "born_charges_e": [{"site": "K", "mean": 1.27, "tensor": [[1.19, 0, -0.02], [0, 1.46, 0], [0.02, 0, 1.16]]}, {"site": "Ag", "mean": 1.01, "tensor": [[0.91, 0.2, 0], [0.24, 1.18, 0], [0, 0, 0.93]]}, {"site": "C", "mean": 2.18, "tensor": [[1.91, 0, -1.49], [0, 2.99, 0], [-1.25, 0, 1.64]]}, {"site": "O1", "mean": -1.57, "tensor": [[-0.99, 0, 0.22], [0, -2.81, 0], [0.19, 0, -0.91]]}, {"site": "O2", "mean": -1.44, "tensor": [[-1.51, 0.31, 0.66], [0.57, -1.41, -0.48], [0.56, -0.25, -1.41]]}], "infrared_active_frequencies_cm-1": [62, 68, 69, 90, 114, 131, 136, 146, 156, 166, 182, 188, 189, 204, 261, 318, 364, 697, 732, 745, 834, 835, 1087, 1363, 1379, 1474], "permittivity_that_each_adds": [0.16, 0.01, 0.12, 0.0, 0.01, 0.11, 0.08, 0.71, 0.02, 0.39, 0.14, 0.08, 0.54, 0.0, 0.01, 0.02, 0.18, 0.0, 0.0, 0.0, 0.01, 0.01, 0.0, 0.08, 0.06, 0.12], "other_optical_frequencies_cm-1": [47, 53, 59, 61, 61, 77, 90, 111, 117, 121, 133, 133, 135, 142, 145, 152, 168, 175, 180, 203, 211, 211, 222, 268, 278, 309, 318, 362, 692, 693, 695, 730, 747, 834, 835, 1081, 1085, 1086, 1367, 1372, 1461, 1463, 1554], "highest_polar_longitudinal_frequency_cm-1": 1559}, "ground_state": {"method": "r²SCAN", "program": "dft", "energy_above_hull_meV_per_atom": 0, "magnetic_order": "none"}, "notes_on_the_results": {"notes": ["Of the 2.87 that the ions add to the mean permittivity, 0.71 comes from the vibration at 146 cm⁻¹ (kinetic energy 47% O and 44% K), 0.54 from that at 189 cm⁻¹ (59% O and 31% K) and 0.39 from that at 166 cm⁻¹ (50% K and 44% O). The lowest vibration that adds 0.1 or more is at 62 cm⁻¹ (63% Ag, 18% O and 16% K), and adds 0.16. The polar vibrations' mean frequency, weighted by what each adds and taken over inverse squares, is 137 cm⁻¹.", "The lowest optical vibration's kinetic energy is 69% Ag, 16% O and 10% K, and the highest one's 71% C and 29% O.", "The structure's symmetry forbids piezoelectricity."]}, "run_times": {"this_property": ["r²SCAN DFPT Γ-point phonons, permittivity and Born charges with their ground state (24 atoms, 48 k-points, further k-points of its own for the field's response): 1.7 min on 16 vCPUs (Intel Xeon)."]}}